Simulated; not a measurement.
{"material": "amorphous In₆₅Ge₂₂Hf₁₃ oxide", "nominal_atomic_percent": {"Ge": 8.22, "Hf": 4.86, "In": 24.3, "O": 62.62}, "how_its_cells_were_made": "The learned potential PET-MAD-S 1.6 cooled 6 melts of about 99 atoms (starting temperature 3400 to 3900 K) at 75 to 86 K/ps, with its pressure corrected to DFT's, to 45% of their starting temperature, and then to 300 K in a few ps. VASP, in r²SCAN+rVV10 without spin, then relaxed each glass's atoms and volume at 0 K. Springs kept the hot anions from pairing. So fast a quench leaves more disorder than a real glass has, and the composition may really crystallise or unmix.", "cell": "Number 1 of 6. One cell's values scatter about the glass's.", "atoms_in_the_cell": {"Ge": 8, "Hf": 5, "In": 24, "O": 62}, "structure": {"method": "A learned potential's quench, last relaxed in r²SCAN+rVV10 by our DFT code.", "cubic_cell_side_angstrom": 10.931, "positions_angstrom": {"Ge": [[2.22, 4.74, 10.87], [3.15, 0.07, 5.83], [6.57, 0.59, 9.91], [0.64, 1.15, 7.63], [0.05, 10.8, 1.97], [8.92, 3.15, 3.76], [5.11, 5.31, 3.63], [4.25, 7.28, 10.88]], "Hf": [[4.54, 1.85, 2.77], [4.49, 9.6, 2.87], [6.94, 8.13, 8.8], [8.51, 2.4, 7.11], [5.26, 2.51, 7.36]], "In": [[9.96, 7.76, 7.52], [7.25, 7.5, 1.3], [7.68, 10.78, 2.2], [1.66, 7.89, 5.68], [0.74, 3.09, 2.17], [1.7, 9.17, 10.4], [2.12, 7.05, 2.53], [6.88, 10.9, 5.21], [3.0, 4.92, 7.52], [7.54, 5.43, 5.94], [2.8, 3.82, 4.65], [9.74, 8.2, 4.0], [10.46, 0.11, 4.9], [10.72, 5.38, 5.23], [1.65, 1.46, 10.31], [7.21, 4.29, 1.68], [8.94, 2.19, 10.85], [4.97, 3.49, 10.49], [10.07, 7.16, 0.19], [4.69, 7.86, 5.69], [0.01, 4.51, 8.16], [9.4, 10.07, 9.64], [8.08, 5.07, 9.45], [4.16, 9.83, 8.41]], "O": [[3.37, 8.09, 9.61], [10.52, 3.92, 3.71], [5.59, 9.4, 4.66], [9.9, 6.06, 9.21], [3.22, 6.6, 6.38], [6.32, 9.2, 2.03], [6.89, 3.68, 6.98], [10.85, 8.57, 9.47], [8.58, 10.17, 4.15], [2.59, 2.64, 2.99], [0.25, 9.66, 3.26], [5.35, 3.17, 1.52], [3.79, 5.57, 0.14], [9.29, 3.26, 8.89], [7.81, 4.5, 3.92], [1.37, 10.81, 0.85], [1.27, 2.6, 8.35], [8.67, 1.94, 4.97], [3.76, 3.22, 6.37], [1.73, 5.16, 9.24], [0.64, 6.89, 4.03], [3.14, 8.37, 3.97], [5.97, 5.92, 2.22], [3.84, 8.06, 1.47], [7.15, 3.59, 10.53], [9.49, 10.81, 0.96], [1.24, 5.03, 1.34], [10.85, 1.27, 3.07], [7.37, 6.35, 7.96], [9.05, 6.84, 5.5], [8.25, 8.43, 10.47], [9.15, 7.85, 2.09], [2.69, 10.79, 9.44], [5.79, 6.19, 5.02], [1.5, 0.73, 6.1], [5.01, 3.61, 4.07], [8.58, 2.71, 2.06], [6.26, 0.91, 3.43], [4.31, 0.62, 7.01], [5.49, 8.5, 7.49], [5.37, 1.71, 9.31], [9.45, 4.2, 6.51], [2.98, 9.38, 6.53], [1.08, 7.7, 0.85], [0.15, 0.34, 9.12], [10.79, 9.08, 5.86], [2.85, 3.08, 10.9], [5.97, 9.94, 9.58], [4.18, 0.24, 1.7], [0.04, 2.5, 0.32], [7.07, 1.01, 0.58], [0.52, 6.5, 6.98], [10.04, 1.05, 6.79], [3.63, 0.34, 4.21], [8.2, 0.88, 9.19], [4.63, 4.13, 8.59], [8.45, 9.12, 7.9], [3.35, 5.57, 3.5], [6.87, 1.15, 6.85], [5.93, 7.16, 10.47], [8.36, 5.76, 0.58], [1.39, 4.27, 6.09]]}}, "density": {"method": "The volume that VASP's r²SCAN+rVV10 gave after the learned potential's quench.", "known_error": "It was 4% from the measured density (root mean square) in 45 oxide glasses and dense films.", "g_per_cm3": 6.64}, "thermal_conductivity": {"method": "Calculated by the harmonic theory of Allen and Feldman, in r²SCAN+rVV10 without spin, by our plane-wave PAW DFT code. That relaxed the cell's atoms again at its volume, to 0.003 eV/Å, and found its force constants by perturbation theory, at 500 eV and Γ. They were interpolated to 4×4×4 wavevectors, with the long-ranged forces of the Born charges. A mode's diffusivity sums its couplings to the others by the heat flux, and we gave that sum's delta function a Gaussian's standard deviation of 1 meV, which is four spacings of the lower half of the modes. The modes have Bose–Einstein statistics, and the structure is frozen at every temperature. Anharmonicity, the long free paths of sound waves, any electrons' heat and a film's interfaces are left out.", "known_error": "It usually reads low, and it failed its check on films. For about 55 bulk oxide glasses at room temperature, it gave a median 0.8 of the measured value, and 0.65 to 1.1 for eight in ten. About a quarter of those were measured as diffusivities, which we multiplied by our own heat capacities. For 19 oxide and nitride films the median was 0.8 too, but that range was 0.5 to 1.6, and it predicted the changes between one laboratory's films no better than assuming none. In–Zn and In–Ga–Zn oxides read 0.45 to 0.75, and no oxide of Hf or Zr could be checked. Other temperatures are nearly unchecked, and the cold values can be much lower still, as Si₃N₄'s was at 100 K.", "at_300_k_w_per_m_k": 0.738, "along_x_y_and_z_at_300_k_w_per_m_k": [0.798, 0.704, 0.713], "by_temperature_w_per_m_k": {"100 K": 0.418, "150 K": 0.549, "200 K": 0.636, "250 K": 0.696, "300 K": 0.738, "400 K": 0.789, "500 K": 0.817, "600 K": 0.834}}, "dielectric_response": {"method": "Perturbation theory in r²SCAN+rVV10 by our DFT code, on a shifted 2×2×2 mesh, with the ions' part from the harmonic modes at Γ. One soft mode can dominate that part in a cell.", "known_error": "These weren't themselves checked against measurements. In 356 oxide cells both constants were a median 2% above those of a method in VASP, whose static constant erred by about 25% against measured oxides. That one was 1.6 to 1.8 times too high for five of nine films with much La or Zr, and only 0.4 to 0.6 of the four highest measured constants, those of Nb₂O₅, SrTa₂O₆, LaLuO₃ and a bismuth borate.", "electronic_dielectric_constant": 4.02, "static_dielectric_constant": 12.9, "mean_born_charges_e": {"Ge": 3.38, "Hf": 4.86, "In": 3.31, "O": -2.11}}, "run_times": ["r²SCAN+rVV10 relaxation, perturbation theory with a field and Allen–Feldman sums in our DFT code (99 atoms): 606 s on 16 vCPUs (AMD EPYC)."]}